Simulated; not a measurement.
{"formula": "MnFe6Al5", "space_group": "Cmmm", "property": "shifts of the vibrations at Γ with pressure", "method": {"name": "harmonic modes at Γ, from force constants by displacements in r²SCAN, in cells with 2% less and more volume, with the shape and atoms relaxed, in the same magnetic order", "program": "The DFT code, with our own scripts for the modes and their slopes", "known_error": "In our only test on a metal, Sb, the slope was nearly twice the measured one, while in 14 insulators without moments, half of 62 measured slopes, all under 10 cm⁻¹ per GPa, were met within 0.4."}, "notes": ["A Grüneisen parameter is −d ln ν/d ln V, and a slope is that times the frequency over the bulk modulus, both at zero pressure and 0 K.", "In our tests, two codes' Grüneisen parameters differed by up to 0.15 for lines above 170 cm⁻¹, and mostly by up to 0.4 for those from 90 to 150, and none under 90 was compared. For a line near 90 cm⁻¹ that pressure softens fast, they were −5.9 and −4.4.", "In our tests on 20 non-magnetic metals in r²SCAN, 1.5 times the k-points along each axis changed the highest line's Grüneisen parameter by 3% or less in 18, and by 10 and 14% in the other two.", "The k-points can move a metal's low modes far: in our tests a denser mesh raised one by half in one metal, and made a large imaginary one real in another.", "Wavevectors q are in the reciprocal axes of the conventional cell.", "The remaining notes are on the crystal's structure and ground state.", "r²SCAN puts the magnetic metals Cr, Fe and Co too low in energy beside many of their compounds, so one that has been made can seem unstable, most of all where that element is among its competing phases.", "r²SCAN can give a metal moments that are too large, or that the real one lacks, and can choose the wrong order."], "caution": "Some of these results are doubtful; see the notes after them.", "structure": {"cell": {"a": 4.28, "b": 12.821, "c": 5.503}, "sites": [["Mn", "2a", 0, 0, 0], ["Fe", "4l", 0, 0.5, 0.2628], ["Fe", "8n", 0, 0.1664, 0.2431], ["Al", "2d", 0, 0, 0.5], ["Al", "4i", 0, 0.3382, 0], ["Al", "4j", 0, 0.3296, 0.5]], "relaxed_in": "r²SCAN", "starting_structure": "a calculated one from the Alexandria database"}, "values": {"highest_mode_slope_cm-1_per_GPa": 1.8, "highest_mode_gruneisen_parameter": 0.42, "least_gruneisen_parameter_of_modes_from_50_cm-1": null, "modes": [{"frequency_cm-1": 76, "symmetry": "B2u", "allowed_in": "infrared", "gruneisen_parameter": null, "slope_cm-1_per_GPa": null, "kinetic_energy_and_motion": "Fe 86%"}, {"frequency_cm-1": 95, "symmetry": "B3u", "allowed_in": "infrared", "gruneisen_parameter": 5.8, "slope_cm-1_per_GPa": 6.0, "kinetic_energy_and_motion": "Fe 61%, Al 22%, Mn 17%"}, {"frequency_cm-1": 107, "symmetry": "B1g", "allowed_in": "Raman", "gruneisen_parameter": 6.2, "slope_cm-1_per_GPa": 7.3, "kinetic_energy_and_motion": "Fe 69%, Al 31%"}, {"frequency_cm-1": 124, "symmetry": "Ag", "allowed_in": "Raman", "gruneisen_parameter": null, "slope_cm-1_per_GPa": null, "kinetic_energy_and_motion": "Fe 87%"}, {"frequency_cm-1": 171, "symmetry": "Ag", "allowed_in": "Raman", "gruneisen_parameter": 1.19, "slope_cm-1_per_GPa": 2.2, "kinetic_energy_and_motion": "Fe 91%"}, {"frequency_cm-1": 181, "symmetry": "B2u", "allowed_in": "infrared", "gruneisen_parameter": 2.7, "slope_cm-1_per_GPa": 5.4, "kinetic_energy_and_motion": "Fe 72%, Al 20%"}, {"frequency_cm-1": 189, "symmetry": "B3g", "allowed_in": "Raman", "gruneisen_parameter": 2.85, "slope_cm-1_per_GPa": 5.9, "kinetic_energy_and_motion": "Fe 90%"}, {"frequency_cm-1": 193, "symmetry": "B1u", "allowed_in": "infrared", "gruneisen_parameter": 2.33, "slope_cm-1_per_GPa": 4.9, "kinetic_energy_and_motion": "Fe 91%"}, {"frequency_cm-1": 194, "symmetry": "Ag", "allowed_in": "Raman", "gruneisen_parameter": 2.86, "slope_cm-1_per_GPa": 6.1, "kinetic_energy_and_motion": "Fe 88%"}, {"frequency_cm-1": 213, "symmetry": "B1u", "allowed_in": "infrared", "gruneisen_parameter": 1.31, "slope_cm-1_per_GPa": 3.1, "kinetic_energy_and_motion": "Fe 50%, Mn 46%"}, {"frequency_cm-1": 217, "symmetry": "B3u", "allowed_in": "infrared", "gruneisen_parameter": 1.4, "slope_cm-1_per_GPa": 3.3, "kinetic_energy_and_motion": "Mn 70%, Fe 16%"}, {"frequency_cm-1": 222, "symmetry": "B3g", "allowed_in": "Raman", "gruneisen_parameter": 1.39, "slope_cm-1_per_GPa": 3.4, "kinetic_energy_and_motion": "Fe 91%"}, {"frequency_cm-1": 228, "symmetry": "Au", "allowed_in": "neither Raman nor infrared", "gruneisen_parameter": 1.41, "slope_cm-1_per_GPa": 3.5, "kinetic_energy_and_motion": "Fe 100%"}, {"frequency_cm-1": 230, "symmetry": "B1u", "allowed_in": "infrared", "gruneisen_parameter": 1.61, "slope_cm-1_per_GPa": 4.1, "kinetic_energy_and_motion": "Fe 49%, Al 27%, Mn 24%"}, {"frequency_cm-1": 230, "symmetry": "B2g", "allowed_in": "Raman", "gruneisen_parameter": 1.51, "slope_cm-1_per_GPa": 3.8, "kinetic_energy_and_motion": "Fe 100%"}, {"frequency_cm-1": 231, "symmetry": "B3g", "allowed_in": "Raman", "gruneisen_parameter": 1.47, "slope_cm-1_per_GPa": 3.8, "kinetic_energy_and_motion": "Fe 99%"}, {"frequency_cm-1": 236, "symmetry": "B2g", "allowed_in": "Raman", "gruneisen_parameter": 1.52, "slope_cm-1_per_GPa": 4.0, "kinetic_energy_and_motion": "Fe 100%"}, {"frequency_cm-1": 254, "symmetry": "B2u", "allowed_in": "infrared", "gruneisen_parameter": 1.31, "slope_cm-1_per_GPa": 3.7, "kinetic_energy_and_motion": "Mn 62%, Al 26%"}, {"frequency_cm-1": 277, "symmetry": "B3g", "allowed_in": "Raman", "gruneisen_parameter": 1.55, "slope_cm-1_per_GPa": 4.7, "kinetic_energy_and_motion": "Al 90%"}, {"frequency_cm-1": 281, "symmetry": "B3u", "allowed_in": "infrared", "gruneisen_parameter": 1.67, "slope_cm-1_per_GPa": 5.2, "kinetic_energy_and_motion": "Al 97%"}, {"frequency_cm-1": 292, "symmetry": "B2u", "allowed_in": "infrared", "gruneisen_parameter": 1.5, "slope_cm-1_per_GPa": 4.8, "kinetic_energy_and_motion": "Al 68%, Fe 23%"}, {"frequency_cm-1": 298, "symmetry": "B1g", "allowed_in": "Raman", "gruneisen_parameter": 2.04, "slope_cm-1_per_GPa": 6.7, "kinetic_energy_and_motion": "Al 100%"}, {"frequency_cm-1": 310, "symmetry": "B1u", "allowed_in": "infrared", "gruneisen_parameter": 1.74, "slope_cm-1_per_GPa": 5.9, "kinetic_energy_and_motion": "Al 63%, Fe 31%"}, {"frequency_cm-1": 311, "symmetry": "Ag", "allowed_in": "Raman", "gruneisen_parameter": 1.24, "slope_cm-1_per_GPa": 4.2, "kinetic_energy_and_motion": "Al 81%, Fe 19%"}, {"frequency_cm-1": 312, "symmetry": "B2u", "allowed_in": "infrared", "gruneisen_parameter": 2.35, "slope_cm-1_per_GPa": 8.1, "kinetic_energy_and_motion": "Al 87%"}, {"frequency_cm-1": 335, "symmetry": "B1u", "allowed_in": "infrared", "gruneisen_parameter": 1.3, "slope_cm-1_per_GPa": 4.8, "kinetic_energy_and_motion": "Al 77%"}, {"frequency_cm-1": 338, "symmetry": "Ag", "allowed_in": "Raman", "gruneisen_parameter": 1.51, "slope_cm-1_per_GPa": 5.6, "kinetic_energy_and_motion": "Al 85%, Fe 15%"}, {"frequency_cm-1": 339, "symmetry": "B2u", "allowed_in": "infrared", "gruneisen_parameter": 1.23, "slope_cm-1_per_GPa": 4.6, "kinetic_energy_and_motion": "Al 67%, Fe 32%"}, {"frequency_cm-1": 350, "symmetry": "B3u", "allowed_in": "infrared", "gruneisen_parameter": 1.22, "slope_cm-1_per_GPa": 4.7, "kinetic_energy_and_motion": "Al 70%, Fe 30%"}, {"frequency_cm-1": 360, "symmetry": "B1g", "allowed_in": "Raman", "gruneisen_parameter": 1.61, "slope_cm-1_per_GPa": 6.4, "kinetic_energy_and_motion": "Al 69%, Fe 31%"}, {"frequency_cm-1": 369, "symmetry": "B3u", "allowed_in": "infrared", "gruneisen_parameter": 0.99, "slope_cm-1_per_GPa": 4.0, "kinetic_energy_and_motion": "Al 72%, Fe 27%"}, {"frequency_cm-1": 370, "symmetry": "B1u", "allowed_in": "infrared", "gruneisen_parameter": 0.52, "slope_cm-1_per_GPa": 2.1, "kinetic_energy_and_motion": "Al 97%"}, {"frequency_cm-1": 383, "symmetry": "B3g", "allowed_in": "Raman", "gruneisen_parameter": 0.42, "slope_cm-1_per_GPa": 1.8, "kinetic_energy_and_motion": "Al 90%"}], "bulk_modulus_GPa": 91, "percent_change_of_axes_for_1_percent_of_volume": {"a": 0.55, "b": 0.56, "c": -0.11}}, "ground_state": {"method": "r²SCAN", "program": "dft", "energy_above_hull_meV_per_atom": 108, "magnetic_order": "antiferromagnetic"}, "notes_on_the_results": {"notes": ["The lines at 76 and 124 cm⁻¹ move too unevenly on the two sides to have a single slope. Squeezing and stretching give Grüneisen parameters of 22.05 and −7.70 at 76 cm⁻¹; 1.84 and −0.41 at 124 cm⁻¹. Any other figure for such a line is the mean of the two sides', and counts as no value.", "If it's really a metal, free electrons largely hide the infrared lines.", "Its harmonic spectrum, by frozen waves, has a mode of 37i cm⁻¹ at q = (1/2, 0, 0), so the crystal may distort at 0 K, and all of this is for the undistorted structure. r²SCAN can invent an imaginary mode in a magnetic metal: in our test it gave a stable ferromagnet (hcp Co) a large one, in two programs.", "The remaining notes are on the crystal's structure and ground state.", "Against the structure on which the magnetic orders were first compared, the lowest one's relaxation strains the crystal by up to 1.6% and shifts atoms by up to 0.14 Å."]}, "run_times": {"this_property": ["r²SCAN relaxation in a fixed cell, 8 runs (24 atoms, 294 k-points, spin-polarised): from 42 s (3 steps) to 82 s (4 steps) on 16 vCPUs (AMD EPYC), summing to 7.5 min.", "r²SCAN finite-difference Γ-point phonons with their ground state, 3 runs (24 atoms, 294 k-points, spin-polarised): 42 min to 1.8 h each on 16 vCPUs, summing to 4.1 h.", "Together these used 67 vCPU-hours."]}}